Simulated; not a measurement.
{"material": "amorphous Al₂Sr₂O₅ on SiGe", "family": "amorphous insulators on silicon, germanium and other cubic channels", "design": {"channel": "SiGe", "host": "Sr", "guest": "Al", "share": 0.5, "nitrogen": 0}, "what": "one cell of amorphous Al₂Sr₂O₅", "formula": "Al24Sr24O60", "method": "Quenched from the melt with the learned potential PET-MAD, which also gave the vibrations, and relaxed with its cell in r²SCAN (our DFT code). The gap with vibrations is from one snapshot, so its difference from the gap at rest is noisy. A gap is at Γ. It passes over one filled level for every 20 anions, and up to as many empty ones that are spread over fewer than ten atoms. Our DFT code is version 0.2.0, and VASP is version 6.6.1, in our patched build r10. PET-MAD gives forces in two ways, as the gradient of its energy and by a quicker direct prediction, which needn't agree with it. This cell was quenched with the gradient, and the glasses in the method's own check against measurements with the direct forces. The optical permittivity is from r²SCAN in VASP.", "check_against_measurements": {"summary": "This method failed its check, against internal photoemission from one group on 12 channels and photoemission from seven groups on silicon. Between channels, a change in the insulator's conduction edge over the channel's valence edge was 0.68 eV off (root mean square), where 0.5 was allowed and predicting no change gives 0.70. A change of insulator was 0.69 eV off for electrons, against 0.64, and 0.87 for holes, against 0.92. Without silica, both were about twice as far off as predicting no change. Against internal photoemission, the conduction edges of insulators other than silica lay 0.5 eV too low on silicon, on average, and 0.5 eV too high on germanium. Barriers for holes were 0.7 eV too high on average, and Al₂O₃'s and HfO₂'s on silicon 0.9 to 2.3 eV too high. Nine of the alloy channels weren't compared, SiGe among them. The channel's gap, which the barrier for electrons subtracts, is unchecked, as are the density, the permittivity and the bonds.", "properties": {}}, "caveats": ["By our own rule, a cell is partly crystallised if its cations' strongest Bragg peak is over half a perfect crystal's. Glassy ones have 0.15 to 0.4 of it, and some lie between.", "The hybrid's gaps of these glasses can miss those of real films by about 2 eV either way. Silica's is 9.9 eV against a measured 8.9 (Afanas'ev and Stesmans, 2000)."], "quench_ps": 13.8, "partly_crystallised": false, "density_g_cm3": 3.617, "optical_permittivity_zz": 2.79, "gap_ev": {"r2scan": 3.614, "hse06": 4.617, "dielectric_dependent_pbe0": 6.338, "dielectric_dependent_pbe0_with_vibrations": 6.111}, "cations": {"Al": {"anions_around": 4.0, "median_bond_angstrom": 1.763}, "Sr": {"anions_around": 6.042, "median_bond_angstrom": 2.559}}, "largest_force_left_ev_angstrom": 0.027, "structure_from_learned_potential": {"lattice_angstrom": [[11.995, 0.0, 0.0], [0.0, 11.995, 0.0], [0.0, 0.0, 11.995]], "sites_fractional": [["O", 0.2271, 0.2347, 0.5136], ["O", 0.2249, 0.8926, 0.7019], ["Al", 0.7725, 0.8566, 0.4748], ["O", 0.4106, 0.8147, 0.857], ["O", 0.9371, 0.1676, 0.472], ["Sr", 0.2843, 0.4243, 0.2459], ["O", 0.3411, 0.046, 0.8075], ["Sr", 0.2337, 0.1628, 0.9489], ["O", 0.2085, 0.3571, 0.0469], ["Al", 0.5194, 0.9761, 0.5309], ["O", 0.6102, 0.8745, 0.1671], ["Sr", 0.9643, 0.2983, 0.7171], ["O", 0.7807, 0.3787, 0.6722], ["Sr", 0.3339, 0.6476, 0.9553], ["O", 0.4287, 0.0074, 0.4197], ["Sr", 0.3821, 0.6074, 0.459], ["O", 0.7345, 0.126, 0.3586], ["Sr", 0.95, 0.9517, 0.8499], ["Sr", 0.8011, 0.5308, 0.5403], ["O", 0.7984, 0.8525, 0.3305], ["O", 0.8085, 0.7422, 0.565], ["O", 0.7973, 0.4507, 0.1577], ["Sr", 0.5352, 0.1756, 0.3786], ["Al", 0.5686, 0.4252, 0.4421], ["Sr", 0.7349, 0.2055, 0.5635], ["Al", 0.8682, 0.7612, 0.6993], ["O", 0.5703, 0.1017, 0.5859], ["Sr", 0.5023, 0.157, 0.7692], ["Sr", 0.2619, 0.8789, 0.4822], ["O", 0.3532, 0.2994, 0.6976], ["Al", 0.8749, 0.7191, 0.0433], ["Al", 0.8251, 0.3774, 0.0335], ["Sr", 0.1949, 0.1082, 0.6778], ["Al", 0.1399, 0.7757, 0.6878], ["Al", 0.1422, 0.3597, 0.4815], ["O", 0.1142, 0.2899, 0.8423], ["O", 0.2659, 0.4414, 0.5074], ["O", 0.9839, 0.755, 0.9539], ["O", 0.7614, 0.6602, 0.9722], ["Al", 0.8374, 0.5754, 0.2324], ["O", 0.7574, 0.2466, 0.0453], ["O", 0.5258, 0.1411, 0.1887], ["Sr", 0.8818, 0.3362, 0.3299], ["Al", 0.8637, 0.0702, 0.3817], ["O", 0.3307, 0.4546, 0.8734], ["O", 0.7066, 0.2145, 0.8116], ["O", 0.5819, 0.0878, 0.9672], ["Al", 0.4683, 0.1346, 0.0561], ["Al", 0.4126, 0.4126, 0.7655], ["O", 0.1819, 0.6925, 0.5745], ["Al", 0.2544, 0.731, 0.259], ["O", 0.9339, 0.6577, 0.1619], ["O", 0.4048, 0.4888, 0.0847], ["Al", 0.3479, 0.3861, 0.0015], ["O", 0.8063, 0.0413, 0.9655], ["O", 0.1035, 0.3356, 0.3438], ["O", 0.0878, 0.0267, 0.9846], ["O", 0.1111, 0.015, 0.5113], ["Sr", 0.1881, 0.5131, 0.7004], ["Al", 0.7051, 0.3581, 0.7924], ["O", 0.3669, 0.7715, 0.3457], ["Sr", 0.667, 0.8726, 0.9609], ["O", 0.0463, 0.416, 0.5746], ["O", 0.9999, 0.8202, 0.6927], ["Sr", 0.7047, 0.058, 0.1722], ["O", 0.6657, 0.5964, 0.7523], ["Al", 0.7223, 0.7973, 0.217], ["Al", 0.3621, 0.9084, 0.7555], ["O", 0.4874, 0.4742, 0.332], ["Sr", 0.6065, 0.7831, 0.6804], ["Sr", 0.1285, 0.1349, 0.3578], ["O", 0.1393, 0.8037, 0.3213], ["O", 0.8978, 0.6291, 0.7749], ["Al", 0.774, 0.5841, 0.8513], ["O", 0.4455, 0.9009, 0.6349], ["Al", 0.7138, 0.1502, 0.9419], ["Al", 0.0268, 0.6482, 0.8656], ["O", 0.4768, 0.3253, 0.5019], ["Al", 0.5673, 0.5197, 0.6783], ["O", 0.699, 0.3627, 0.4268], ["Al", 0.9795, 0.0474, 0.5612], ["O", 0.6334, 0.8838, 0.5077], ["O", 0.8656, 0.9725, 0.4994], ["O", 0.7731, 0.837, 0.7808], ["O", 0.4186, 0.2581, 0.9852], ["Sr", 0.9558, 0.1413, 0.066], ["O", 0.5923, 0.5382, 0.5375], ["O", 0.4218, 0.5375, 0.6869], ["Sr", 0.2442, 0.9018, 0.982], ["O", 0.9463, 0.0662, 0.26], ["O", 0.8915, 0.5337, 0.361], ["O", 0.3536, 0.0433, 0.0694], ["O", 0.9661, 0.3407, 0.0243], ["Sr", 0.4321, 0.9232, 0.2292], ["O", 0.0645, 0.5131, 0.8982], ["O", 0.1558, 0.6902, 0.8075], ["Al", 0.0906, 0.3825, 0.9553], ["O", 0.5616, 0.3924, 0.7648], ["O", 0.7109, 0.653, 0.2345], ["Al", 0.3427, 0.3216, 0.5524], ["O", 0.7705, 0.4387, 0.9016], ["O", 0.9832, 0.0951, 0.6969], ["O", 0.2311, 0.593, 0.3033], ["Sr", 0.9857, 0.8627, 0.22], ["O", 0.8148, 0.8388, 0.1038], ["Sr", 0.586, 0.5085, 0.1672], ["Sr", 0.0713, 0.6261, 0.4117], ["O", 0.2821, 0.7648, 0.1184]]}, "structure_after_r2scan": {"lattice_angstrom": [[11.655, 0.075, -0.083], [0.075, 12.307, 0.224], [-0.083, 0.224, 11.881]], "sites_fractional": [["O", 0.2338, 0.2331, 0.5092], ["O", 0.2333, 0.8781, 0.7067], ["Al", 0.7795, 0.8608, 0.4704], ["O", 0.4395, 0.81, 0.8534], ["O", 0.9426, 0.1644, 0.4771], ["Sr", 0.2684, 0.435, 0.2482], ["O", 0.348, 0.0329, 0.8095], ["Sr", 0.2271, 0.1582, 0.9438], ["O", 0.2027, 0.3477, 0.0614], ["Al", 0.5233, 0.9818, 0.5266], ["O", 0.6167, 0.883, 0.1629], ["Sr", 0.9637, 0.2789, 0.7235], ["O", 0.7842, 0.38, 0.6757], ["Sr", 0.3354, 0.639, 0.9402], ["O", 0.4241, 0.0148, 0.4164], ["Sr", 0.373, 0.6039, 0.4591], ["O", 0.7324, 0.131, 0.3615], ["Sr", 0.9521, 0.9456, 0.8558], ["Sr", 0.8073, 0.5288, 0.5423], ["O", 0.8107, 0.8592, 0.326], ["O", 0.8117, 0.744, 0.5627], ["O", 0.7655, 0.4609, 0.1627], ["Sr", 0.5307, 0.1846, 0.3734], ["Al", 0.5681, 0.4266, 0.4448], ["Sr", 0.7319, 0.2153, 0.5605], ["Al", 0.8692, 0.7619, 0.7002], ["O", 0.5693, 0.1024, 0.5848], ["Sr", 0.5053, 0.1557, 0.7669], ["Sr", 0.267, 0.8723, 0.4727], ["O", 0.3473, 0.2944, 0.7029], ["Al", 0.8798, 0.7129, 0.0451], ["Al", 0.8082, 0.3841, 0.0481], ["Sr", 0.2171, 0.0881, 0.6571], ["Al", 0.1409, 0.7707, 0.685], ["Al", 0.138, 0.3546, 0.4824], ["O", 0.0572, 0.2692, 0.9], ["O", 0.2632, 0.4367, 0.5055], ["O", 0.9928, 0.7468, 0.9554], ["O", 0.7633, 0.6544, 0.9751], ["Al", 0.8272, 0.5749, 0.2343], ["O", 0.7554, 0.249, 0.0443], ["O", 0.5267, 0.137, 0.1882], ["Sr", 0.8835, 0.3396, 0.3173], ["Al", 0.867, 0.0762, 0.384], ["O", 0.3132, 0.4438, 0.8721], ["O", 0.7127, 0.2165, 0.8096], ["O", 0.5815, 0.0912, 0.9642], ["Al", 0.4679, 0.1354, 0.0544], ["Al", 0.4056, 0.4052, 0.7707], ["O", 0.1742, 0.6971, 0.564], ["Al", 0.2669, 0.7346, 0.2463], ["O", 0.9355, 0.6494, 0.1682], ["O", 0.3964, 0.4844, 0.0803], ["Al", 0.3391, 0.3802, 0.0051], ["O", 0.8131, 0.0473, 0.9684], ["O", 0.0994, 0.335, 0.3436], ["O", 0.0883, 0.0095, 0.0074], ["O", 0.119, 0.0091, 0.5027], ["Sr", 0.1812, 0.5155, 0.6859], ["Al", 0.7081, 0.3583, 0.7967], ["O", 0.3787, 0.7674, 0.3416], ["Sr", 0.6576, 0.8761, 0.956], ["O", 0.0468, 0.3972, 0.5863], ["O", 0.0016, 0.8232, 0.695], ["Sr", 0.7122, 0.059, 0.1755], ["O", 0.6598, 0.5941, 0.7544], ["Al", 0.7318, 0.8036, 0.215], ["Al", 0.3742, 0.9013, 0.755], ["O", 0.4764, 0.4731, 0.3357], ["Sr", 0.6067, 0.7775, 0.6712], ["Sr", 0.1339, 0.1391, 0.352], ["O", 0.154, 0.8248, 0.2879], ["O", 0.898, 0.6293, 0.7762], ["Al", 0.7725, 0.5818, 0.8547], ["O", 0.4476, 0.9032, 0.6279], ["Al", 0.7158, 0.1531, 0.943], ["Al", 0.0285, 0.6397, 0.8697], ["O", 0.4851, 0.3238, 0.513], ["Al", 0.5622, 0.517, 0.6809], ["O", 0.702, 0.3676, 0.4263], ["Al", 0.9879, 0.0417, 0.5629], ["O", 0.637, 0.8911, 0.4994], ["O", 0.8713, 0.9728, 0.4998], ["O", 0.7709, 0.8355, 0.7791], ["O", 0.4114, 0.2557, 0.9817], ["Sr", 0.9605, 0.1593, 0.0546], ["O", 0.5888, 0.5361, 0.5388], ["O", 0.4117, 0.5303, 0.6889], ["Sr", 0.2625, 0.9007, 0.9814], ["O", 0.9454, 0.0782, 0.257], ["O", 0.8911, 0.5297, 0.3615], ["O", 0.3529, 0.0449, 0.0689], ["O", 0.9542, 0.3605, 0.0806], ["Sr", 0.4387, 0.9304, 0.2337], ["O", 0.0575, 0.507, 0.914], ["O", 0.1572, 0.6757, 0.8014], ["Al", 0.0703, 0.3827, 0.9875], ["O", 0.5594, 0.3911, 0.7702], ["O", 0.7089, 0.6653, 0.2417], ["Al", 0.3448, 0.3204, 0.5548], ["O", 0.769, 0.4387, 0.906], ["O", 0.0071, 0.0837, 0.6999], ["O", 0.2237, 0.6062, 0.2996], ["Sr", 0.0036, 0.8991, 0.1749], ["O", 0.822, 0.834, 0.0951], ["Sr", 0.5651, 0.5431, 0.1732], ["Sr", 0.0478, 0.6638, 0.3738], ["O", 0.3074, 0.7521, 0.105]]}, "run_times": ["r²SCAN and HSE06 on the channel's crystal in our DFT code (8 atoms): 40 s on 16 vCPUs (AMD EPYC).", "melt and quench of the insulator on the channel with PET-MAD, 10 runs (230 atoms): 912 to 2,206 s each on 16 vCPUs (AMD EPYC).", "r²SCAN relaxation of the stack in our DFT code, 10 runs (230 atoms): 194 to 868 s each on 16 vCPUs (AMD EPYC, Intel Xeon).", "melt, quench and vibrations of the glass with PET-MAD, on its energy's gradient, 6 runs (108 atoms): 2,146 to 4,028 s each on 4 vCPUs (AMD EPYC, Intel Xeon).", "r²SCAN relaxation of the glass in our DFT code, 6 runs (108 atoms): 80 to 471 s each on 16 vCPUs (AMD EPYC, Intel Xeon).", "levels of the glass in our DFT code, once with HSE06 and twice with dielectric-dependent PBE0, 6 runs (108 atoms): 180 to 767 s each on 16 vCPUs (AMD EPYC, Intel Xeon)."]}